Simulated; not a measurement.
{"material": "amorphous Si₄₆Te₃₁S₂₃", "nominal_atomic_percent": {"S": 23.0, "Si": 46.0, "Te": 31.0}, "how_its_cells_were_made": "A learned potential (a NEP) cooled 6 melts of about 100 atoms (starting temperature 1200 K) at 0.7 K/ps, under 0.3 GPa, and another, PET-MAD, annealed them. VASP, in r²SCAN+rVV10 without spin, then relaxed each glass's atoms and volume at 0 K. The melts were cooled under a load, which was chosen to bring six trial glasses near their measured densities. So fast a quench leaves more disorder than a real glass has, and the composition may really crystallise or unmix.", "cell": "Number 4 of 6. One cell's values scatter about the glass's.", "atoms_in_the_cell": {"S": 23, "Si": 46, "Te": 31}, "structure": {"method": "A learned potential's quench, last relaxed in r²SCAN+rVV10 by our DFT code.", "cubic_cell_side_angstrom": 14.324, "positions_angstrom": {"S": [[14.31, 7.11, 11.1], [12.95, 0.11, 4.78], [7.75, 5.27, 12.49], [13.24, 6.32, 5.63], [12.67, 2.42, 12.03], [2.19, 8.03, 13.54], [13.17, 10.06, 13.94], [1.22, 6.86, 2.91], [13.22, 0.53, 8.49], [8.13, 3.3, 7.75], [2.91, 1.81, 5.75], [5.61, 0.28, 9.33], [2.64, 11.14, 8.87], [5.1, 13.06, 6.35], [5.89, 7.11, 9.94], [12.33, 9.47, 10.5], [11.33, 3.27, 4.88], [2.02, 5.12, 5.89], [7.79, 9.76, 8.55], [8.45, 3.82, 1.34], [14.13, 4.95, 13.92], [8.49, 13.1, 3.56], [7.93, 12.71, 0.01]], "Si": [[4.97, 8.93, 10.6], [7.82, 8.09, 9.94], [7.99, 1.43, 6.62], [2.93, 9.76, 0.27], [2.74, 9.09, 9.88], [12.02, 11.58, 10.12], [7.1, 13.08, 1.92], [8.87, 6.01, 6.42], [11.36, 1.65, 8.42], [5.86, 3.88, 5.04], [2.23, 8.95, 6.06], [9.87, 0.25, 2.69], [9.35, 4.63, 11.13], [13.97, 3.39, 10.65], [2.49, 3.51, 4.54], [4.71, 2.55, 6.66], [1.24, 8.77, 11.73], [12.1, 11.83, 7.75], [11.72, 9.22, 12.55], [8.32, 7.29, 1.41], [5.88, 2.27, 10.13], [8.14, 2.96, 9.89], [5.26, 9.64, 0.49], [0.51, 5.52, 4.43], [7.81, 2.68, 4.65], [9.58, 11.39, 0.51], [13.68, 2.83, 13.87], [11.02, 1.09, 4.65], [1.01, 8.74, 3.91], [6.03, 10.65, 9.41], [2.76, 2.53, 12.14], [0.27, 10.77, 12.48], [9.75, 10.38, 12.73], [4.66, 11.35, 7.63], [8.19, 1.98, 2.45], [9.43, 4.31, 4.82], [8.77, 6.94, 13.41], [9.25, 5.38, 2.65], [8.1, 8.82, 12.22], [0.6, 5.22, 11.95], [11.93, 7.35, 4.24], [13.28, 13.59, 6.74], [10.11, 0.55, 6.7], [6.0, 9.83, 12.56], [5.88, 0.57, 7.25], [1.21, 10.74, 7.13]], "Te": [[4.54, 3.94, 8.76], [1.57, 1.57, 14.14], [12.47, 3.99, 8.63], [11.69, 5.97, 2.16], [9.2, 9.55, 2.28], [1.82, 10.59, 2.41], [13.31, 9.65, 7.35], [9.96, 8.16, 5.59], [3.09, 5.03, 12.13], [12.06, 2.28, 1.26], [9.57, 6.43, 9.03], [1.57, 1.86, 10.01], [1.34, 13.0, 6.15], [12.96, 9.54, 3.55], [9.71, 12.1, 10.95], [6.45, 6.25, 5.76], [9.78, 12.36, 6.92], [2.4, 11.85, 13.31], [0.37, 3.32, 3.24], [5.75, 7.33, 1.36], [11.34, 13.18, 1.11], [6.09, 12.13, 11.44], [4.62, 9.68, 5.74], [14.01, 12.76, 11.1], [5.27, 11.45, 2.29], [5.94, 0.96, 1.85], [9.77, 1.06, 10.31], [4.39, 4.15, 3.04], [5.16, 1.83, 12.5], [2.11, 7.39, 8.1], [11.22, 6.74, 12.67]]}}, "density": {"method": "The volume that VASP's r²SCAN+rVV10 gave after the learned potential's quench.", "known_error": "It was about 4% under the measured density in 32 chalcogenide glasses and films.", "g_per_cm3": 3.38}, "thermal_conductivity": {"method": "Calculated by the harmonic theory of Allen and Feldman, in r²SCAN+rVV10 without spin, by our plane-wave PAW DFT code. That relaxed the cell's atoms again at its volume, to 0.003 eV/Å, and found its force constants by perturbation theory, at 300 eV and Γ. They were interpolated to 4×4×4 wavevectors, with the long-ranged forces of the Born charges. A mode's diffusivity sums its couplings to the others by the heat flux, and we gave that sum's delta function a Gaussian's standard deviation of 0.63 meV, which is four spacings of the lower half of the modes. The modes have Bose–Einstein statistics, and the structure is frozen at every temperature. Anharmonicity, the long free paths of sound waves, any electrons' heat and a film's interfaces are left out.", "known_error": "It usually reads low, and it failed its check on changes. For about 35 chalcogenide glasses and films at room temperature, it gave a median of about 0.75 of the measured value, and 0.6 to 1.15 for eight in ten. Most bulk selenides read about 0.7, as did Ge₂Sb₂Te₅, the best-measured film, while one laboratory's films and two Te-rich glasses mostly read high. It followed the changes among bulk Ge–Ga–Se glasses, but among like tellurides it did worse than assuming none. Other temperatures are unchecked, and many such glasses soften or crystallise below 600 K.", "at_300_k_w_per_m_k": 0.171, "along_x_y_and_z_at_300_k_w_per_m_k": [0.182, 0.169, 0.161], "by_temperature_w_per_m_k": {"100 K": 0.137, "150 K": 0.153, "200 K": 0.162, "250 K": 0.167, "300 K": 0.171, "400 K": 0.174, "500 K": 0.176, "600 K": 0.177}}, "dielectric_response": {"method": "Perturbation theory in r²SCAN+rVV10 by our DFT code, on one shifted k-point, with the ions' part from the harmonic modes at Γ. One soft mode can dominate that part in a cell.", "known_error": "These weren't checked against measurements, and defect levels in a quenched cell's gap can inflate them. In 99 chalcogenide cells the electronic constant was a median 6% above that of a method in VASP, and the static one 9%.", "electronic_dielectric_constant": 7.59, "static_dielectric_constant": 9.84, "mean_born_charges_e": {"S": -1.68, "Si": 1.46, "Te": -0.91}}, "run_times": ["r²SCAN+rVV10 relaxation, perturbation theory with a field and Allen–Feldman sums in our DFT code (100 atoms): 667 s on 16 vCPUs (AMD EPYC)."]}